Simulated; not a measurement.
{"conductor": "Rh (fcc)", "boundary": "Σ5 (310)[001] symmetric tilt boundary", "disorientation_deg": 36.9, "guest": "Ti", "series": ["The resistance that guests add to the Σ5 (310)[001] symmetric tilt boundary of Rh (fcc)", "The resistance that Ti adds to conductors' grain boundaries"], "method": "Landauer transmission at zero bias between two semi-infinite perfect crystals, from plane-wave PAW DFT in our DFT code, in r²SCAN, PBEsol and LAK (the meta-GGA of Lebeda, Aschebrock and Kümmel), all on one structure. The junction's potential comes from a slab of 80 atoms, with about 15 Å or more of each crystal, k-points that span 38 Å or more, a Gaussian smearing of 0.1 eV and no search for lower electronic states. Each crystal's potential comes from a bulk run of its own. The plane waves fade out smoothly around 450 eV in r²SCAN, 360 eV in PBEsol and 570 eV in LAK. The conductance per area, G, is averaged over the electrons' energies at 300 K, with the atoms at rest, and is summed over 607 inequivalent k-points in r²SCAN, which the program refined. With G₁ and G₂ the perfect crystals' ballistic conductances, the specific resistance is 1/G − (1/G₁ + 1/G₂)/2, a formula that takes the arriving electrons' directions to be randomised. 1 fΩ m² is 10⁻¹⁵ Ω m². Those sizes and methods are of the cell with 4.38 guests per nm². The clean boundary has the same cutoffs, in its own repeat.", "structure_found_by": "The clean boundary is flat, ordered and at 0 K. 3,467 trials on interatomic potentials, ranked by the learned potential PET-MAD, proposed its forms. r²SCAN relaxed the best in a periodic bicrystal, whose boundaries are about 12 Å apart, and this is the lowest that ended soundly, or the simplest that ties with it. It was then set between two perfect crystals at r²SCAN's lattice, which were held at the offset of that bicrystal's grains, and r²SCAN relaxed the 18 Å between them again, in a slab with about 7 Å or more of each. At 1.09 guests per nm², a learned potential proposed the guest's sites, r²SCAN relaxed 6 of them, and the lowest sound one was taken. Each denser cell starts from that site in a smaller repeat, with no new search, so it needn't be the lowest form at its coverage, and whether it would form wasn't calculated. Every cell was relaxed as a bicrystal with guests at one of its two boundaries, whose grains could part and slide, and then between perfect crystals as the clean one was. The guests are an ordered array, and not a random one. The dilute guest had no moment over 0.1 μB, so no cell has spin.", "tests": "On 15 ordered grain boundaries in 11 conductors, 25 Å of each crystal in the slab changed the resistance by at most 0.5%. Relaxing a region about 10 Å thicker around each of those boundaries changed its resistance by at most 2%. As a second code, SIESTA with TBtrans repeated 200 of our smaller ordered boundaries in PBEsol, on the same structures and by the same formula. Of those, 95 had a guest, and 183 were drawn at random. It gave no result on 2 more. Our DFT code's whole resistance differed from SIESTA's by a median 1.3%, and by at most 20%. In seven null tests, in which the guest was the host's own atom in a shaken supercell, the resistance came within 1.5% of the clean boundary's, and our margin for a real change is twice that. Without the refined run, what the guests add in the main method moved by a median 0.2% of the clean boundary's resistance, and by at most 3%, in 51 cells of 19 cases. A null test at copper's coherent twin was then 3.6% off, so without that run the margin is 7% at a boundary that reflects under a tenth.", "lab_check": "We found no usable measurement of what a known amount of an impurity adds to a boundary's resistance. On elemental metals' clean boundaries this method missed its lab check, as in earlier studies, since real polycrystals resisted up to several times as much.", "the_dilute_site": {"about": "In r²SCAN, PBEsol and RPBE, on r²SCAN's structures, scaled to each method's lattice, at a fixed length and at 0 K. A negative energy favours the boundary over the guest's lowest site in the bulk. In 20 tests, twice the area moved such an energy by about 0.04 eV on average (3 to 6% of the mean size), and by 0.2 eV at most. The lab check above isn't of these energies.", "sort": "in place of Rh", "distance_from_the_boundary's_plane_A": 3.39, "segregation_energy_eV": {"r²SCAN": -0.18, "PBEsol": -0.17, "RPBE": -0.16}}, "by_coverage": [{"guests_per_nm2": 1.09, "guests'_spacing_along_their_rows_and_between_those_A": [9.7, 9.5], "doubts": ["Some of these results are doubtful; see the notes after them."], "results": {"r²SCAN": {"specific_resistance_fOhm_m2": 0.561, "conductance_per_fOhm_m2": 1.017, "perfect_crystal's_ballistic_conductance_per_fOhm_m2": 2.36, "percent_of_channels_reflected": 57.0, "program's_estimate_of_the_k_sum's_error_in_the_conductance_percent": 0.8}, "PBEsol": {"specific_resistance_fOhm_m2": 0.579, "conductance_per_fOhm_m2": 0.9962, "perfect_crystal's_ballistic_conductance_per_fOhm_m2": 2.35, "percent_of_channels_reflected": 57.6, "program's_estimate_of_the_k_sum's_error_in_the_conductance_percent": 0.8}, "LAK": {"specific_resistance_fOhm_m2": 0.542, "conductance_per_fOhm_m2": 1.04, "perfect_crystal's_ballistic_conductance_per_fOhm_m2": 2.38, "percent_of_channels_reflected": 56.3, "program's_estimate_of_the_k_sum's_error_in_the_conductance_percent": 0.9}}, "clean_boundary's_specific_resistance_fOhm_m2": {"r²SCAN": 0.525, "PBEsol": 0.543, "LAK": 0.502}, "added_resistance_fOhm_m2": {"r²SCAN": 0.036, "PBEsol": 0.035, "LAK": 0.039}, "added_as_percent_of_the_clean": {"r²SCAN": 7, "PBEsol": 7, "LAK": 8}, "agreement": "All 3 methods with a value have it raise the resistance, by 7% to 8%.", "in_r²SCAN": {"guest's_neighbours_within_1.25_times_its_shortest_bonds_A": {"Rh": [2.59, 2.59, 2.65, 2.66, 2.66, 2.69, 2.7, 2.7, 2.71, 2.72, 2.72, 2.75]}, "widening_over_the_clean_boundary_A": 0.0, "grains'_slide_from_the_start_A": 0.02, "largest_change_in_a_distance_under_3.5_A_from_the_start_A": 0.02, "guest's_Bader_charge_e": 1.56}, "notes_on_the_results": {"doubts": ["In r²SCAN and PBEsol and LAK this cell or the clean one lacks the second, refined self-consistent run, so their difference is less sure.", "In the transmission's longer slab r²SCAN leaves a force of 0.11 eV/Å on a relaxed atom."]}}, {"guests_per_nm2": 4.38, "guests'_spacing_along_their_rows_and_between_those_A": [3.8, 6.0], "doubts": ["Some of these results are doubtful; see the notes after them."], "results": {"r²SCAN": {"specific_resistance_fOhm_m2": 0.664, "conductance_per_fOhm_m2": 0.9196, "perfect_crystal's_ballistic_conductance_per_fOhm_m2": 2.36, "percent_of_channels_reflected": 61.1, "program's_estimate_of_the_k_sum's_error_in_the_conductance_percent": 0.8}, "PBEsol": {"specific_resistance_fOhm_m2": 0.679, "conductance_per_fOhm_m2": 0.905, "perfect_crystal's_ballistic_conductance_per_fOhm_m2": 2.35, "percent_of_channels_reflected": 61.5, "program's_estimate_of_the_k_sum's_error_in_the_conductance_percent": 0.8}, "LAK": {"specific_resistance_fOhm_m2": 0.649, "conductance_per_fOhm_m2": 0.9359, "perfect_crystal's_ballistic_conductance_per_fOhm_m2": 2.38, "percent_of_channels_reflected": 60.7, "program's_estimate_of_the_k_sum's_error_in_the_conductance_percent": 0.8}}, "clean_boundary's_specific_resistance_fOhm_m2": {"r²SCAN": 0.525, "PBEsol": 0.543, "LAK": 0.502}, "added_resistance_fOhm_m2": {"r²SCAN": 0.14, "PBEsol": 0.136, "LAK": 0.146}, "added_as_percent_of_the_clean": {"r²SCAN": 27, "PBEsol": 25, "LAK": 29}, "agreement": "All 3 methods with a value have it raise the resistance, by 25% to 29%.", "in_r²SCAN": {"guest's_neighbours_within_1.25_times_its_shortest_bonds_A": {"Rh": [2.59, 2.59, 2.65, 2.67, 2.67, 2.68, 2.72, 2.72, 2.73, 2.73, 2.73, 2.74]}, "widening_over_the_clean_boundary_A": 0.02, "grains'_slide_from_the_start_A": 0.11, "largest_change_in_a_distance_under_3.5_A_from_the_start_A": 0.08, "guest's_Bader_charge_e": 1.56}, "notes_on_the_results": {"doubts": ["In r²SCAN and PBEsol and LAK this cell or the clean one lacks the second, refined self-consistent run, so their difference is less sure.", "In the transmission's longer slab r²SCAN leaves a force of 0.12 eV/Å on a relaxed atom."]}}], "the_boundary": {"about": "In r²SCAN, for the clean boundary in the periodic bicrystal. A bond joins atoms within 3.24 Å. An atom is disturbed if its neighbours lie, as a root mean square, over a tenth of the shortest bond from their places in either grain.", "lattice_constants_A": [3.801, 3.801, 3.801], "energy_J_m2": 1.458, "excess_volume_A3_per_A2": 0.35, "repeat's_area_A2": 22.8, "the_boundary's_plane_is": "a glide plane", "disturbed_atoms_per_nm2": 35.0, "net_bonds_missing_per_nm2": 26.3, "shortest_distances_A": {"bicrystal": {"Rh–Rh": 2.45}, "bulk": {"Rh–Rh": 2.69}}}, "structure_at_4.38_guests_per_nm2": {"guest's_place_among_the_atoms_between_counted_from_0": 9, "repeat_in_the_plane_A": [[3.8006, 0.0, 0.0], [0.0, 6.0093, 0.0]], "lower_crystal": {"fills_the_heights_below_A": 2.585, "vectors_A": [[-3.8006, 0.0, 0.0], [0.0, -6.0093, 0.0], [1.9003, -1.8028, 0.6009]], "atoms_A": [["Rh", -0.001, 4.489, 5.89]]}, "atoms_between_A": [["Rh", 1.899, 1.487, 2.906], ["Rh", -0.001, 5.693, 3.478], ["Rh", 1.899, 3.884, 4.094], ["Rh", -0.001, 2.071, 4.682], ["Rh", 1.899, 0.27, 5.293], ["Rh", -0.001, 4.452, 5.898], ["Rh", 1.899, 2.663, 6.508], ["Rh", -0.001, 0.902, 7.115], ["Rh", 1.899, 5.081, 7.659], ["Ti", -0.001, 3.275, 8.371], ["Rh", 1.899, 1.492, 8.944], ["Rh", -0.001, 5.674, 9.506], ["Rh", 1.899, 3.898, 10.012], ["Rh", -0.001, 2.119, 10.849], ["Rh", 1.899, 0.203, 11.203], ["Rh", 1.899, 3.313, 12.388], ["Rh", -0.002, 5.209, 12.797], ["Rh", 1.899, 0.993, 13.537], ["Rh", -0.002, 2.803, 14.057], ["Rh", 1.899, 4.606, 14.652], ["Rh", -0.002, 0.406, 15.268], ["Rh", 1.899, 2.21, 15.892], ["Rh", -0.002, 4.003, 16.476], ["Rh", 1.899, 5.808, 17.06], ["Rh", -0.002, 1.595, 17.677], ["Rh", 1.899, 3.411, 18.279], ["Rh", -0.002, 5.205, 18.875], ["Rh", 1.899, 1.004, 19.475], ["Rh", -0.002, 2.805, 20.076], ["Rh", 1.899, 4.609, 20.671]], "upper_crystal": {"fills_the_heights_above_A": 20.978, "vectors_A": [[3.8006, 0.0, 0.0], [0.0, 6.0093, 0.0], [-1.9003, 1.8028, 0.6009]], "atoms_A": [["Rh", -0.002, 1.608, 17.673]]}}, "run_times": ["r²SCAN relaxation between two leads, in our DFT code (54 atoms): 8 s on one H200.", "r²SCAN relaxation of a bicrystal and its third vector, in our DFT code, 2 runs (152 atoms): 227 to 262 s each on 32 vCPUs (AMD EPYC, Intel Xeon).", "r²SCAN relaxation between two leads, in our DFT code, 2 runs (54 to 216 atoms): 85 to 418 s each on 32 vCPUs (AMD EPYC, Intel Xeon).", "r²SCAN transmission in our DFT code, 2 runs (80 to 320 atoms): 40 to 402 s each on one H100.", "PBEsol transmission in our DFT code (320 atoms): 470 s on one H100.", "LAK transmission in our DFT code, 2 runs (80 to 320 atoms): 40 to 372 s each on one H100.", "PBEsol transmission in our DFT code, 2 runs (80 atoms): 312 to 1,710 s each on 32 vCPUs (AMD EPYC, Intel Xeon).", "r²SCAN relaxation of a bicrystal and its third vector, in our DFT code, 2 runs (38 atoms): 18 to 100 s each on 16 vCPUs (AMD EPYC, Intel Xeon).", "r²SCAN transmission in our DFT code (80 atoms): 1,152 s on 32 vCPUs (AMD EPYC 9755).", "LAK transmission in our DFT code (80 atoms): 1,410 s on 32 vCPUs (Intel Xeon)."]}